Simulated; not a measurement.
{"formula": "GeI2", "space_group": "P-3m1", "property": "relaxed structure and ground state", "method": {"name": "rVV10", "program": "VASP 6.6.1", "in_general": "The crystal is relaxed with density functional theory in VASP, a plane-wave PAW code, using rVV10, a nonlocal van der Waals functional, with spin. DFT starts from a learned potential's guess (PET-MAD or PET-OMat) where that lies near the starting structure, and from the starting structure too where the guess goes far. A few collinear magnetic orders are tried wherever a moment survives, and the relaxation keeps the starting symmetry unless such an order lowers it. All this is at 0 K, for perfectly ordered crystals, without zero-point energy, spin–orbit coupling or a Hubbard U. VASP gives the energies, forces and stresses, and our own optimiser moves the atoms and the cell, with the stress corrected for the finite cutoff.", "caveats": ["Spin–orbit coupling, which is left out, may narrow this gap. In our tests on 207 iodides, pooled over methods from PBE and r²SCAN to hybrids and G₀W₀, it took 0.2 eV off the gap in the median, and up to 0.5."]}, "structure": {"cell": {"a": 4.302, "c": 6.865}, "sites": [["Ge", "1a", 0, 0, 0], ["I", "2d", "1/3", "2/3", 0.2605]], "relaxed_in": "rVV10", "starting_structure": "a calculated one from the Materials Cloud three-dimensional crystals database, as copied in the data set Massive Atomic Diversity", "before_relaxation": {"space_group": "P-3m1", "cell": {"a": 4.191, "c": 6.873}, "sites": [["Ge", "1a", 0, 0, 0], ["I", "2d", "1/3", "2/3", 0.252]]}}, "values": {"volume_Å3_per_atom": 36.68, "density_g_per_cm3": 4.93, "formation_energy_eV_per_atom": -0.37, "band_gap_eV": 1.83, "least_direct_gap_eV": 1.83, "magnetic_order": "none"}, "notes_on_the_results": {"notes": ["Relaxed GeI₂: space group P-3m1, 3 atoms in the primitive cell, 36.68 Å³ per atom, 4.93 g/cm³", "Neighbours: Ge has 6 I at 3.06 Å [GeI₆ octahedron]. I has 3 Ge at 3.06 Å.", "The strongest bonds, judged by their lengths, form layers, and the shortest contact between those is I–I at 4.12 Å.", "Formation energy: −0.370 eV per atom, from Ge (space group Fd-3m) and solid I₂ (space group Cmce).", "Magnetism: no moments survive from a start with parallel spins.", "Band gap (rVV10): 1.83 eV, direct, at A. Spin–orbit coupling, which is left out, may narrow this gap. In our tests on 207 iodides, pooled over methods from PBE and r²SCAN to hybrids and G₀W₀, it took 0.2 eV off the gap in the median, and up to 0.5."]}, "run_times": {"this_calculation": ["VASP, rVV10 single point (3 atoms, 75 k-points, spin-polarised, light settings): 18 s on 16 vCPUs (Intel Xeon).", "The learned potential PET-OMat, finite-difference Hessian to precondition DFT's relaxation, 2 runs (3 atoms): 9 to 10 s each on 4 vCPUs (AMD EPYC).", "VASP, rVV10 relaxation, 2 runs (3 atoms): 61 s (75 k-points, 5 steps) and 74 s (240 k-points, 3 steps) on 16 vCPUs (AMD EPYC).", "VASP, rVV10 single point with band energies, 2 runs (3 atoms, 108 k-points): 27 s (bands at 100 k-points) and 27 s (bands at 19 k-points) on 16 vCPUs.", "Together these used 56 vCPU-minutes."]}}